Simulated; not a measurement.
{"conductor": "Rh (fcc)", "boundary": "Σ5 (001) twist boundary", "disorientation_deg": 36.9, "guest": "Cl", "series": ["The resistance that guests add to the Σ5 (001) twist boundary of Rh (fcc)", "The resistance that Cl adds to conductors' grain boundaries"], "method": "Landauer transmission at zero bias between two semi-infinite perfect crystals, from plane-wave PAW DFT in our DFT code, in r²SCAN, PBEsol and LAK (the meta-GGA of Lebeda, Aschebrock and Kümmel), all on one structure. The junction's potential comes from a slab of 140 atoms, with about 15 Å or more of each crystal, k-points that span 38 Å or more, a Gaussian smearing of 0.1 eV and no search for lower electronic states. Each crystal's potential comes from a bulk run of its own. The plane waves fade out smoothly around 450 eV in r²SCAN, 390 eV in PBEsol and 570 eV in LAK. The conductance per area, G, is averaged over the electrons' energies at 300 K, with the atoms at rest, and is summed over 381 inequivalent k-points in r²SCAN, which the program refined. With G₁ and G₂ the perfect crystals' ballistic conductances, the specific resistance is 1/G − (1/G₁ + 1/G₂)/2, a formula that takes the arriving electrons' directions to be randomised. 1 fΩ m² is 10⁻¹⁵ Ω m². Those sizes and methods are of the cell with 2.77 guests per nm². The clean boundary has the same cutoffs, in its own repeat.", "structure_found_by": "The clean boundary is flat, ordered and at 0 K. 1,241 trials on interatomic potentials, ranked by the learned potential PET-MAD, proposed its forms. r²SCAN relaxed the best in a periodic bicrystal, whose boundaries are about 15 Å apart, and this is the lowest that ended soundly, or the simplest that ties with it. It was then set between two perfect crystals at r²SCAN's lattice, which were held at the offset of that bicrystal's grains, and r²SCAN relaxed the 23 Å between them again, in a slab with about 7 Å or more of each. At 1.38 guests per nm², a learned potential proposed the guest's sites, r²SCAN relaxed 11 of them, and the lowest sound one was taken. Each denser cell starts from that site in a smaller repeat, with no new search, so it needn't be the lowest form at its coverage, and whether it would form wasn't calculated. Every cell was relaxed as a bicrystal with guests at one of its two boundaries, whose grains could part and slide, and then between perfect crystals as the clean one was. The guests are an ordered array, and not a random one. The dilute guest had no moment over 0.1 μB, so no cell has spin.", "tests": "On 15 ordered grain boundaries in 11 conductors, 25 Å of each crystal in the slab changed the resistance by at most 0.5%. Relaxing a region about 10 Å thicker around each of those boundaries changed its resistance by at most 2%. As a second code, SIESTA with TBtrans repeated 200 of our smaller ordered boundaries in PBEsol, on the same structures and by the same formula. Of those, 95 had a guest, and 183 were drawn at random. It gave no result on 2 more. Our DFT code's whole resistance differed from SIESTA's by a median 1.3%, and by at most 20%. In seven null tests, in which the guest was the host's own atom in a shaken supercell, the resistance came within 1.5% of the clean boundary's, and our margin for a real change is twice that. Without the refined run, what the guests add in the main method moved by a median 0.2% of the clean boundary's resistance, and by at most 3%, in 51 cells of 19 cases. A null test at copper's coherent twin was then 3.6% off, so without that run the margin is 7% at a boundary that reflects under a tenth.", "lab_check": "We found no usable measurement of what a known amount of an impurity adds to a boundary's resistance. On elemental metals' clean boundaries this method missed its lab check, as in earlier studies, since real polycrystals resisted up to several times as much.", "the_dilute_site": {"about": "In r²SCAN, PBEsol and RPBE, on r²SCAN's structures, scaled to each method's lattice, at a fixed length and at 0 K. A negative energy favours the boundary over the guest's lowest site in the bulk. In 20 tests, twice the area moved such an energy by about 0.04 eV on average (3 to 6% of the mean size), and by 0.2 eV at most. The lab check above isn't of these energies.", "sort": "in place of Rh", "distance_from_the_boundary's_plane_A": 0.69, "segregation_energy_eV": {"r²SCAN": -1.54, "PBEsol": -1.49, "RPBE": -1.39}}, "by_coverage": [{"guests_per_nm2": 1.38, "guests'_spacing_along_their_rows_and_between_those_A": [8.5, 8.5], "doubts": ["Some of these results are doubtful; see the notes after them."], "results": {"r²SCAN": {"specific_resistance_fOhm_m2": 0.449, "conductance_per_fOhm_m2": 1.15, "perfect_crystal's_ballistic_conductance_per_fOhm_m2": 2.38, "percent_of_channels_reflected": 51.7, "percent_that_must_reflect_for_want_of_a_channel_at_the_same_wavevector_of_this_cell": 3.0, "program's_estimate_of_the_k_sum's_error_in_the_conductance_percent": 0.9}, "PBEsol": {"specific_resistance_fOhm_m2": 0.466, "conductance_per_fOhm_m2": 1.125, "perfect_crystal's_ballistic_conductance_per_fOhm_m2": 2.37, "percent_of_channels_reflected": 52.4, "percent_that_must_reflect_for_want_of_a_channel_at_the_same_wavevector_of_this_cell": 3.0, "program's_estimate_of_the_k_sum's_error_in_the_conductance_percent": 1.0}, "LAK": {"specific_resistance_fOhm_m2": 0.431, "conductance_per_fOhm_m2": 1.179, "perfect_crystal's_ballistic_conductance_per_fOhm_m2": 2.4, "percent_of_channels_reflected": 50.9, "percent_that_must_reflect_for_want_of_a_channel_at_the_same_wavevector_of_this_cell": 3.0, "program's_estimate_of_the_k_sum's_error_in_the_conductance_percent": 0.9}}, "clean_boundary's_specific_resistance_fOhm_m2": {"r²SCAN": 0.398, "PBEsol": 0.421, "LAK": 0.375}, "added_resistance_fOhm_m2": {"r²SCAN": 0.051, "PBEsol": 0.045, "LAK": 0.056}, "added_as_percent_of_the_clean": {"r²SCAN": 13, "PBEsol": 11, "LAK": 15}, "agreement": "All 3 methods with a value have it raise the resistance, by 11% to 15%.", "in_r²SCAN": {"guest's_neighbours_within_1.25_times_its_shortest_bonds_A": {"Rh": [2.25, 2.31, 2.41, 2.47, 2.78]}, "widening_over_the_clean_boundary_A": 0.03, "grains'_slide_from_the_start_A": 0.15, "largest_change_in_a_distance_under_3.5_A_from_the_start_A": 0.15, "guest's_Bader_charge_e": -0.4}, "notes_on_the_results": {"doubts": ["In r²SCAN and PBEsol and LAK this cell or the clean one lacks the second, refined self-consistent run, so their difference is less sure."]}}, {"guests_per_nm2": 2.77, "guests'_spacing_along_their_rows_and_between_those_A": [6.0, 6.0], "doubts": ["Some of these results are doubtful; see the notes after them."], "results": {"r²SCAN": {"specific_resistance_fOhm_m2": 0.527, "conductance_per_fOhm_m2": 1.056, "perfect_crystal's_ballistic_conductance_per_fOhm_m2": 2.38, "percent_of_channels_reflected": 55.6, "percent_that_must_reflect_for_want_of_a_channel_at_the_same_wavevector_of_this_cell": 5.0, "program's_estimate_of_the_k_sum's_error_in_the_conductance_percent": 0.8}, "PBEsol": {"specific_resistance_fOhm_m2": 0.537, "conductance_per_fOhm_m2": 1.041, "perfect_crystal's_ballistic_conductance_per_fOhm_m2": 2.36, "percent_of_channels_reflected": 55.9, "percent_that_must_reflect_for_want_of_a_channel_at_the_same_wavevector_of_this_cell": 5.0, "program's_estimate_of_the_k_sum's_error_in_the_conductance_percent": 0.8}, "LAK": {"specific_resistance_fOhm_m2": 0.516, "conductance_per_fOhm_m2": 1.072, "perfect_crystal's_ballistic_conductance_per_fOhm_m2": 2.4, "percent_of_channels_reflected": 55.3, "percent_that_must_reflect_for_want_of_a_channel_at_the_same_wavevector_of_this_cell": 4.0, "program's_estimate_of_the_k_sum's_error_in_the_conductance_percent": 0.8}}, "clean_boundary's_specific_resistance_fOhm_m2": {"r²SCAN": 0.398, "PBEsol": 0.421, "LAK": 0.375}, "added_resistance_fOhm_m2": {"r²SCAN": 0.129, "PBEsol": 0.116, "LAK": 0.141}, "added_as_percent_of_the_clean": {"r²SCAN": 32, "PBEsol": 28, "LAK": 38}, "agreement": "All 3 methods with a value have it raise the resistance, by 28% to 38%.", "in_r²SCAN": {"guest's_neighbours_within_1.25_times_its_shortest_bonds_A": {"Rh": [2.26, 2.31, 2.44, 2.45, 2.8]}, "widening_over_the_clean_boundary_A": 0.07, "grains'_slide_from_the_start_A": 0.31, "largest_change_in_a_distance_under_3.5_A_from_the_start_A": 0.27, "guest's_Bader_charge_e": -0.4}, "notes_on_the_results": {"doubts": ["In r²SCAN and PBEsol and LAK this cell or the clean one lacks the second, refined self-consistent run, so their difference is less sure."]}}], "the_boundary": {"about": "In r²SCAN, for the clean boundary in the periodic bicrystal. A bond joins atoms within 3.24 Å. An atom is disturbed if its neighbours lie, as a root mean square, over a tenth of the shortest bond from their places in either grain.", "lattice_constants_A": [3.801, 3.801, 3.801], "energy_J_m2": 1.203, "excess_volume_A3_per_A2": 0.25, "repeat's_area_A2": 36.1, "the_boundary's_plane_is": "no mirror or glide plane", "disturbed_atoms_per_nm2": 27.7, "net_bonds_missing_per_nm2": 22.2, "shortest_distances_A": {"bicrystal": {"Rh–Rh": 2.46}, "bulk": {"Rh–Rh": 2.69}}}, "structure_at_2.77_guests_per_nm2": {"guest's_place_among_the_atoms_between_counted_from_0": 30, "repeat_in_the_plane_A": [[6.0093, 0.0, 0.0], [0.0, 6.0093, 0.0]], "lower_crystal": {"fills_the_heights_below_A": 2.979, "vectors_A": [[-1.2019, 2.4037, 0.0], [-2.4037, -1.2019, 0.0], [1.8028, -0.6009, 1.9003]], "atoms_A": [["Rh", 4.813, 2.416, 7.73]]}, "atoms_between_A": [["Rh", 1.207, 3.617, 3.929], ["Rh", 4.813, 2.415, 3.928], ["Rh", 2.41, 1.214, 3.926], ["Rh", 0.007, 0.011, 3.929], ["Rh", 3.611, 4.82, 3.929], ["Rh", 3.009, 3.015, 5.824], ["Rh", 0.606, 1.813, 5.822], ["Rh", 4.215, 0.611, 5.823], ["Rh", 1.81, 5.42, 5.825], ["Rh", 5.416, 4.217, 5.823], ["Rh", 3.613, 4.818, 7.72], ["Rh", 0.009, 0.015, 7.726], ["Rh", 2.415, 1.213, 7.729], ["Rh", 1.208, 3.61, 7.725], ["Rh", 4.81, 2.415, 7.731], ["Rh", 3.009, 3.021, 9.624], ["Rh", 4.213, 0.599, 9.631], ["Rh", 5.429, 4.226, 9.628], ["Rh", 1.801, 5.417, 9.631], ["Rh", 0.61, 1.814, 9.636], ["Rh", 4.818, 2.433, 11.516], ["Rh", 2.406, 1.199, 11.52], ["Rh", 3.621, 4.811, 11.519], ["Rh", 0.009, 0.002, 11.543], ["Rh", 1.205, 3.615, 11.553], ["Rh", 2.992, 2.96, 13.343], ["Rh", 4.25, 0.656, 13.363], ["Rh", 0.594, 1.813, 13.394], ["Rh", 1.942, 5.463, 13.452], ["Rh", 5.251, 4.16, 13.524], ["Cl", 0.64, 4.712, 15.207], ["Rh", 4.941, 2.122, 15.525], ["Rh", 3.771, 5.711, 15.655], ["Rh", 1.374, 0.992, 15.7], ["Rh", 2.576, 3.344, 15.775], ["Rh", 3.199, 1.539, 17.542], ["Rh", 4.401, 3.939, 17.544], ["Rh", 5.557, 0.362, 17.562], ["Rh", 0.751, 2.728, 17.574], ["Rh", 2.001, 5.162, 17.616], ["Rh", 0.165, 4.55, 19.442], ["Rh", 2.573, 3.336, 19.453], ["Rh", 3.8, 5.758, 19.452], ["Rh", 1.38, 0.932, 19.46], ["Rh", 4.981, 2.157, 19.461], ["Rh", 4.38, 3.935, 21.351], ["Rh", 1.976, 5.157, 21.352], ["Rh", 0.786, 2.752, 21.352], ["Rh", 5.577, 0.34, 21.355], ["Rh", 3.177, 1.539, 21.365], ["Rh", 4.985, 2.14, 23.258], ["Rh", 3.78, 5.745, 23.261], ["Rh", 2.58, 3.347, 23.259], ["Rh", 1.377, 0.943, 23.262], ["Rh", 0.173, 4.548, 23.261], ["Rh", 0.776, 2.744, 25.153], ["Rh", 5.585, 0.34, 25.153], ["Rh", 4.384, 3.946, 25.153], ["Rh", 3.181, 1.542, 25.164], ["Rh", 1.979, 5.146, 25.155]], "upper_crystal": {"fills_the_heights_above_A": 26.104, "vectors_A": [[-2.4037, 1.2019, 0.0], [-1.2019, -2.4037, 0.0], [1.8028, 0.6009, 1.9003]], "atoms_A": [["Rh", 3.181, 7.55, 21.353]]}}, "run_times": ["r²SCAN relaxation between two leads, in our DFT code (100 atoms): 15 s on one H200.", "r²SCAN relaxation of a bicrystal and its third vector, in our DFT code, 2 runs (150 atoms): 110 to 346 s each on 32 vCPUs (Intel Xeon).", "r²SCAN relaxation between two leads, in our DFT code, 2 runs (100 to 200 atoms): 587 to 615 s each on 32 vCPUs (Intel Xeon).", "r²SCAN transmission in our DFT code (280 atoms): 332 s on one H100.", "PBEsol transmission in our DFT code (280 atoms): 248 s on one H100.", "LAK transmission in our DFT code (280 atoms): 299 s on one H100.", "r²SCAN transmission in our DFT code, 2 runs (140 atoms): 1,749 to 1,880 s each on 32 vCPUs (Intel Xeon).", "PBEsol transmission in our DFT code, 2 runs (140 atoms): 1,500 to 6,876 s each on 32 vCPUs (Intel Xeon).", "LAK transmission in our DFT code, 2 runs (140 atoms): 1,719 to 3,527 s each on 32 vCPUs (Intel Xeon).", "r²SCAN relaxation of a bicrystal and its third vector, in our DFT code, 2 runs (75 atoms): 55 to 275 s each on 16 vCPUs (AMD EPYC, Intel Xeon)."]}